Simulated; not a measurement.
{"film": "amorphous In–Ge oxide (In:Ge = 5:1)", "defect": "an oxygen vacancy", "series": "Oxygen vacancies in amorphous In–Ge oxide (In:Ge = 5:1), from site to site", "method": "Plane-wave PAW DFT in our DFT code, at the one k-point (¼, ¼, ¼) and at the film's own fixed lattice. r²SCAN found the structures, with the middle of a smooth cutoff at 330 eV in the searches and then at 540 eV. HSE06, DD-PBE0 and HISS are single points at those structures, at 510 eV. DD-PBE0 has 1/ε∞ = 0.26 of exact exchange, by the film's calculated ε∞, and HISS is a double range-separated hybrid. An even number of electrons was relaxed without spin, and then tested for a lower magnetic state in r²SCAN, but in the hybrids only at saddles with a narrow gap. \"HSE06, relaxed\" is no single point, but has each structure converged again in HSE06. At each charge DFT relaxed starting structures about the site, and for a full shell that stayed there a learned potential proposed more. The lowest form at the site was taken, which needn't be the lowest in the cell. Where hops were searched, it then settled, step by step, into any lower minimum that it reaches with its electrons kept, either over less than 0.2 eV or, if that minimum is no hop away, by a way no higher than its lowest hop. Values are for the settled form unless they say otherwise. A vacancy lies at that O site of the perfect film which is left over when all O are matched to those by the least movement, so it can move while trapped electrons stay on some of the same metals. An ionised one often settles at another site, and its main level then includes that move. Annealing, which wasn't done, would let an ionised one find lower sites and the glass close up further about it, and so raise its levels. Where no other start held two electrons, some moved metals or an O by 1 to 3 Å to make room for them, and how fast such a form arises is unknown. A formation energy has the Fermi level at the conduction edge, counts O from ½O₂ and H from ½H₂ at rest, and has Kumagai and Oba's correction for a charge's images. A level (q/q′) is the Fermi level at which those charges tie. Levels are counted from the same method's conduction edge in the perfect cell, with its atoms at rest, so a negative one is in the gap and a positive one in the band. That edge is at Γ, from a 2×2×2 mesh. Electrons that spread over more than a quarter of the atoms are the band's, and give no value. Atoms' shares and charges, lengths and harmonic wavenumbers are r²SCAN's. A free energy adds the ideal gas and three modes for each atom that comes or goes, and no other change in the film's vibrations or edges. To see whether the glass itself had relaxed, each full shell's form was undone, with any missing O put back in the best of up to 25 holes. A form one hop away wasn't, and may include such a gain. It's the end of one of the lowest few hops, and others may end lower. A metal counts as bonded to O and to H within 2.65 and 2.45 Å for In and 2.35 and 2.1 Å for Ge. A bond to O is broken or made if it passes that by 0.15 Å on both sides. Coordinates are in Å from the O, the vacant site, the H or the middle of two H.", "film's_making": "The film is modelled by 6 cubic and periodic cells of 155 atoms, with no surface and no hydrogen of their own. They're fully oxidised (In at +3, Ge at +4), so no cation dopes them, and they have no carriers. A learned potential cooled each from a melt, at 30 K/ps from 1,900 to 700 K, at no pressure. Its cations began mixed at random, and cells so small can't show whether they would separate. 1 more of this film's cells was dropped for beginning to crystallise. r²SCAN relaxed the cells to zero pressure, though a cube keeps a shear stress, mostly of 1 to 2 GPa, and aged them: it put a vacancy (neutral, and +2) or a proton at each O, or a hydride beside each metal atom, relaxed, undid that and relaxed again, and kept forms that were over 0.04 eV lower with no O–O or metal–metal bond. A wider search can still find lower ones. A sputtered or ALD film isn't made so, and its structure may differ.", "known_errors": "A random sample of defects was repeated, across some tens of amorphous oxides of In or Sn with various other cations. At the same structures, 34 r²SCAN levels differed in VASP by 0.03 eV, and 70 formation energies by 0.05 (root mean squares; 2 and 4% of the gap). From each method's conduction edge, 136 levels lay on average 0.53 eV higher in r²SCAN than in the RPA with G₀W₀'s edge, and 0.38 higher in HSE06 (20 and 14% of G₀W₀'s gap). DD-PBE0's and HISS's differed from the RPA's by 2 and 4% of it (root mean squares), though their gaps are 19 and 23% wider. None of those was a one-electron level, or that of a hydroxyl's own search. The following tests are of the same methods in amorphous In–Ga–Zn oxides, and not in this film. At 34 sites r²SCAN's search was repeated with twice the effort and another seed. Of their 60 forms, 49 kept their energy within 0.05 eV. Seven came out lower, by up to 0.4 eV (about 30% of r²SCAN's gap), and four higher, by up to 0.75. Forms in five compositions were relaxed again in cells eight times as large, in r²SCAN at the lower cutoff and with no new search. Some bare vacancies then gave their electrons to the band, and fell by 0.4 to 1.5 eV (30% of r²SCAN's gap or more), so the small cell can hold forms that a film wouldn't. They were all three neutral ones whose filled level lay within 0.3 eV of the conduction edge, three of 13 from there to 0.7, and seven of nine at +1 within 0.6, but none of 13 deeper forms. With electrons kept at the defect, 39 levels moved by 0.05 eV (root mean square; 4% of that gap), and 81 formation energies by 0.06, but 20 others, in which more than five atoms move over 0.5 Å, by 0.18 (15%). Where the ionised vacancy barely stays at its site, how far it settles depends on the search. ", "lab_check": "Nothing that this method gives for defects in this film has been checked against measurements. Against six measured amorphous oxides with Sn or Mg, HSE06's gaps were on average 31% too narrow, and HISS's and DD-PBE0's 12 and 15% off (root mean squares). What follows is of the same method in oxides of In, Ga and Zn alone. We found no measured thermodynamic level or formation energy of this defect in an amorphous film, so those and their trends with composition are unchecked. In crystalline ZnO, each method makes the vacancy deep, with no stable +1 charge, as is observed. Its filled level's depth there was 32% (1.0 eV) less than its absorption peak's energy in HSE06, which misses our bar of 0.8 eV, and 9 to 11% less in DD-PBE0 and HISS. With no bar set, 53 neutral vacancies' filled levels in amorphous InGaZnO₄ were compared with the mean optical depths of states in two sorts of transistor, which were put down to vacancies only by comparison with DFT. On average HSE06's were 17 and 31% too shallow, DD-PBE0's 36 and 13% too deep, and HISS's within 15%. HSE06's gap of amorphous InGaZnO₄ is 21% under measured ones, and DD-PBE0's and HISS's are 8 to 9% over.", "cell": {"atoms": "In50 Ge10 O95", "side_Å": 12.67, "film's_density_g/cm³": 6.45}, "site": "cell 4, site 73 (In3), an O that was chosen at random, apart from its cell's others", "that_O_in_the_perfect_film": {"its_metals_(and_how_many_O_each_has)": "In at 2.05 Å (5 O), In at 2.06 Å (5 O), In at 2.09 Å (6 O)", "Bader_charge_e": -1.26, "electron's_potential_energy_over_the_mean_at_O_eV": 0.64, "atoms_within_3.5_Å_xyz": "O 0.00 0.00 0.00; In -1.05 -1.75 -0.16; In 0.50 1.23 -1.57; In 1.05 -0.17 1.80; O -0.26 -1.92 1.98; O -2.72 0.56 -0.51; O 2.51 -1.33 0.71; O -0.78 2.87 -0.58; O 1.73 2.50 -0.42; O 0.63 -2.97 -0.70; O 0.41 1.95 2.46; O -2.06 0.38 2.41; O 1.93 0.12 -2.59; O -1.10 1.22 -3.01; Ge -3.12 0.91 1.15"}, "cell's_gap_eV": {"r²SCAN": 1.29, "HSE06": 2.28, "DD-PBE0": 3.07, "HISS": 3.24, "HSE06, relaxed": 2.34}, "calculated_static_permittivity_in_the_correction": 15.0, "charges": [{"charge": "+2", "starting_structures": "29", "film's_change": {"furthest_move": "O by 0.90 Å", "move_over_0.5_Å": "6 O, 2 In and 1 Ge", "bonds_broken": "5 In–O and 1 Ge–O", "bonds_made": "7 In–O"}, "atoms_within_3.5_Å_xyz": "In -1.36 -1.70 -0.19; In 1.18 -0.15 1.97; O -2.32 0.19 -0.26; O -0.33 -1.62 1.75; In 0.57 1.72 -1.97; O 2.39 -1.13 0.53; O -0.96 2.51 -0.76; O 0.46 -2.69 -0.81; O 0.42 1.91 2.29; O 1.77 0.12 -2.47; O 1.73 2.80 -0.56; Ge -3.03 0.86 1.20; O -2.15 0.44 2.64", "formation_energy_eV": {"r²SCAN": 2.04, "HSE06": 2.2, "DD-PBE0": 2.89, "HISS": 3.23, "HSE06, relaxed": 2.25}, "of_which_the_images'_correction_in_r²SCAN_eV": 0.38, "a_lower_form_one_hop_away": {"hop": "the vacancy moves", "barrier_in_r²SCAN_eV": 0.85, "formation_energy_eV": {"r²SCAN": 1.41, "HSE06": 1.49, "DD-PBE0": 2.18, "HISS": 2.49, "HSE06, relaxed": 1.6}}}, {"charge": "+1", "starting_structures": "4, of which 4 gave electrons to the conduction band", "no_form": "r²SCAN found none here, and the hybrids weren't tried."}, {"charge": "0", "starting_structures": "28, of which 7 gave electrons to the conduction band", "trapped_electrons": {"of_the_highest_filled_level": "In with 4 O has 20% (and gains 0.63 e), In with 5 O has 16% (and gains 0.46 e)", "closest_of_those_metals": "In–In at 2.94 Å, against 3.65 in the perfect film"}, "film's_change": {"furthest_move": "In by 0.51 Å", "move_over_0.5_Å": "1 In", "bonds_made": "1 Ge–O"}, "atoms_within_3.5_Å_xyz": "In 0.40 0.82 -1.27; In -1.03 -1.53 -0.24; In 1.11 -0.17 1.96; O -0.23 -1.82 1.97; O 2.41 -1.17 0.60; O -2.68 0.51 -0.45; O -0.83 2.74 -0.56; O 1.68 2.38 -0.54; O 0.61 -2.92 -0.68; O 0.40 1.86 2.44; O 1.93 0.06 -2.51; O -2.07 0.39 2.42; O -1.04 1.20 -2.99; Ge -3.15 0.93 1.18", "trapped_electrons'_Kohn–Sham_level_eV": {"r²SCAN": -0.6, "HSE06": -1.13, "DD-PBE0": -1.85, "HISS": -1.65, "HSE06, relaxed": -1.25}, "formation_energy_eV": {"r²SCAN": 3.23, "HSE06": 3.04, "DD-PBE0": 3.09, "HISS": 3.58, "HSE06, relaxed": 3.05}}], "level_(+2/0)_from_the_conduction_edge_eV": {"r²SCAN": 0.6, "HSE06": 0.42, "DD-PBE0": 0.1, "HISS": 0.17, "HSE06, relaxed": 0.4}, "that_level_with_the_lower_forms_one_hop_away_eV": {"r²SCAN": 0.91, "HSE06": 0.78, "DD-PBE0": 0.45, "HISS": 0.55, "HSE06, relaxed": 0.72}, "stable_charge_at_the_conduction_edge,_before_any_hop": {"r²SCAN": "+2", "HSE06": "+2", "DD-PBE0": "+2", "HISS": "+2", "HSE06, relaxed": "+2"}, "those_methods_agree_on_it": true, "note_on_the_runs": "A run of rough relaxations has up to four, with the time of all and the steps of the longest.", "run_times": ["rough r²SCAN relaxations of a search, in our DFT code, 35 runs (154 to 155 atoms): 49 to 1,804 s each on 4 vCPUs (AMD EPYC, Intel Xeon).", "relaxations with a learned potential, and not DFT, 2 runs (154 atoms): 5 to 6 s each on one shared H100.", "r²SCAN relaxation and single point, in our DFT code, 4 runs (154 to 155 atoms): 193 to 437 s each on 8 vCPUs (AMD EPYC, Intel Xeon).", "single points in HSE06, DD-PBE0, HISS, with the search for lower states, in our DFT code, 2 runs (154 atoms): 883 to 890 s each on 16 vCPUs (AMD EPYC).", "HSE06 relaxation and single point, in our DFT code, 2 runs (154 atoms): 376 to 563 s each on 16 vCPUs (AMD EPYC).", "the molecule O₂ in each method, in our DFT code (2 atoms): 46 s on one H200.", "r²SCAN force constants by finite differences, in our DFT code (155 atoms): 291 s on 8 vCPUs (Intel Xeon).", "single points in HSE06, DD-PBE0, HISS, with the search for lower states, in our DFT code (155 atoms): 72 s on one H100.", "HSE06 relaxation and single point, in our DFT code (155 atoms): 20 s on one H100.", "single points in r²SCAN, HSE06, DD-PBE0, HISS, with the search for lower states, in our DFT code (155 atoms): 99 s on one H100.", "single points in HSE06, with the search for lower states, in our DFT code (155 atoms): 52 s on one H100."]}